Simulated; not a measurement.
{"formula": "Li2SrThCl8", "space_group": "P2/m", "property": "band gap", "method": {"name": "HSE06, without phonons or spin–orbit coupling, but for the values that name the coupling", "program": "dft"}, "notes": ["The change that spin–orbit coupling makes to the gap is from HSE06 made self-consistent with it."], "structure": {"cell": {"a": 6.094, "b": 8.695, "c": 6.123, "beta": 93.33}, "sites": [["Li", "2i", 0, 0.195, 0], ["Sr", "1g", 0.5, 0, 0.5], ["Th", "1h", 0.5, 0.5, 0.5], ["Cl", "2m", 0.2153, 0, 0.8432], ["Cl", "2n", 0.2337, 0.5, 0.8249], ["Cl", "4o", 0.2553, 0.2653, 0.319]], "relaxed_in": "r²SCAN+rVV10", "starting_structure": "a calculated one from the Alexandria database"}, "values": {"band_gap_eV": 5.53, "gap_type": "direct", "valence_top_at": "Γ", "conduction_bottom_at": "Γ", "least_direct_gap_eV": 5.53, "band_gap_with_spin_orbit_eV": 5.52, "least_direct_gap_with_spin_orbit_eV": 5.52}, "ground_state": {"method": "r²SCAN+rVV10", "program": "dft", "energy_above_hull_meV_per_atom": 95, "band_gap_eV": 4.57, "band_gap_with_spin_orbit_eV": 4.47, "magnetic_order": "none"}, "notes_on_the_results": {"on_the_method": {"known_error": "In our tests on ten ionic halides to which it gave 4 to 6 eV, HSE06 was 1.1 to 2.6 eV narrower than the measured band gap."}}, "run_times": {"this_property": ["HSE06 single point with band energies, 2 runs (12 atoms): 8 s (12 k-points, bands at 1 k-point) and 25 s (3×3×3 k-mesh, bands at 10 k-points) on 16 vCPUs (Intel Xeon).", "HSE06+SOC single point with band energies (12 atoms, 12 k-points, bands at 1 k-point): 38 s on 16 vCPUs (Intel Xeon).", "Together these used 19 vCPU-minutes."]}}